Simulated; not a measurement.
{"formula": "InGeTe", "space_group": "R-3m", "property": "optical response and colour of a metal", "method": {"name": "r²SCAN+rVV10", "program": "dft", "known_error": "In our tests on 21 metals, its reflectance near 633 nm missed the measured one by 4 percentage points in the median, but by 19 to 28 in copper, TiN and AuAl₂, and in an earlier test by 38 in VN."}, "notes": ["The spectrum is that of independent particles, without local fields or spin–orbit coupling. The free electrons' damping isn't calculated, but taken as 0.1 eV. The transitions between bands are smeared by 0.1 eV, and their lifetimes, which would smooth peaks and dips, are left out.", "A reflectance is a flat surface's at normal incidence, and the colour is that of its mirror reflection in daylight. They and ε are means over polarisations. The film is free-standing and has that mean ε, and the sunlight is AM1.5G. The sphere is far smaller than the wavelength, and a value for a range is a mean over photon energy. The dip is the lowest clear local minimum from 390 to 750 nm, and its place is only rough.", "Local fields would change ε most for light polarised perpendicular to its layers."], "caution": "Some of these results are doubtful; see the notes after them.", "structure": {"cell": {"a": 4.185, "c": 36.903}, "sites": [["In", "6c", 0, 0, 0.2481], ["Ge", "6c", 0, 0, 0.1771], ["Te", "6c", 0, 0, 0.3794]], "relaxed_in": "r²SCAN+rVV10", "starting_structure": "a calculated one from the Alexandria database"}, "values": {"unscreened_plasma_energy_of_free_electrons_eV": null, "polarisation_of_plasmon_and_onset": "none, as they are those of the mean ε", "lowest_plasmon_eV": null, "interband_onset_eV": null, "reflectance_percent": {"450 nm": 44, "550 nm": 38, "633 nm": 36, "650 nm": 36}, "permittivity_at_633_nm": {"ε1": 16, "ε2": 3.9}, "dip_in_reflectance": {"wavelength_nm": 390, "reflectance_percent": 38}, "interband_ε2": {"0.5 eV": 1.1, "0.75 eV": 1.0, "1 eV": 1.8, "1.25 eV": 2.4, "1.5 eV": 2.6, "2 eV": 4.4, "3 eV": 12, "5 eV": 9.6}, "colour_CIELAB": {"L*": 68, "a*": 0, "b*": -5, "C*": 5}, "sunlight_absorbed_by_an_opaque_piece_percent": 64, "daylight_through_a_10_nm_film_percent": 40, "width_of_hyperbolic_range_eV": 0.0, "absorption_of_a_small_sphere_in_water_um2_per_um3": {"400 to 700 nm": 6.1, "700 to 1350 nm": 1.2}, "mean_interband_ε2_from_800_to_2500_nm": 1.8}, "ground_state": {"method": "r²SCAN+rVV10", "program": "dft", "energy_above_hull_meV_per_atom": 38, "magnetic_order": "none"}, "notes_on_the_results": {"notes": ["In this method it is a semimetal, whose few free carriers depend on how the Fermi level is smeared. Their plasma energy comes out about 0.4 eV, which is too rough to count as a value, and the plasmon gets none either.", "Up to 8 eV, the mean ε₂ of the transitions between bands has local peaks of 15 at 2.8 eV and 19 at 4.4 eV. It is already over 1 at 0.3 eV, the lowest energy that is looked at, so no onset is given. But it falls under 1 higher up. Counting only energies below 5 eV, it stays there longest from 0.54 eV, and that stretch ends at 0.74 eV.", "At 633 nm, depending on the polarisation, it reflects 35% across c and 40% along c, a contrast of 6 points by the unrounded values.", "The absorption of a small sphere of it in water has no strong, clear peak between 0.5 and 5 eV, but rises to 54 μm² per μm³ by 5 eV. The sphere's plasmon needs ε₁ near −3.5 and a small ε₂.", "From 4.45 eV to 4.52 eV, ε₁ is negative for one polarisation and positive for another. But to count as hyperbolic it has to be larger in size than ε₂ in both, and no such range is 0.05 eV wide. Within that stretch it comes nearest at 4.47 eV, where ε is −0.86 + 21i across c and 0.54 + 13i along c.", "The remaining notes are on the crystal's structure and ground state.", "The ground state's bands, in r²SCAN+rVV10, touch or overlap only slightly, and that functional can close a real gap."]}, "run_times": {"this_property": ["r²SCAN+rVV10 single point with independent-particle optics (6 atoms, 196 k-points, 51 empty bands): 8.1 min on 4 vCPUs (AMD EPYC)."]}}